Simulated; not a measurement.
{"formula": "Cu2ZnSnSeS3", "space_group": "P1", "property": "point defect", "of": {"defect": "Se vacancy"}, "method": {"name": "DD-RSH-CAM supercell at one k-point, with the atoms held where r²SCAN left them after a search in PBEsol, and corrected for its size", "program": "VASP 6.6.1, with our DFT code for the band gap and the permittivities, and pydefect 0.10.1 for the correction", "known_error": "Seven anion vacancies' levels were 0.2 eV from measured ones on average."}, "notes": ["Those differ slightly, which adds to the error of any difference between the runs, and can by itself fail a check.", "The remaining notes are on the crystal's structure and ground state.", "r²SCAN puts Cu's and Ag's filled d levels too high, so such a compound's gap is typically 0.6 to 1.1 eV too narrow, and can close."], "caution": "Some of these results are doubtful; see the notes after them.", "values": {"host_band_gap_eV": 1.54, "stable_charges": [0], "further_charges_may_be_stable": true, "transition_levels": []}, "structure": {"cell": {"a": 5.484, "b": 5.479, "c": 6.722, "alpha": 114.16, "beta": 114.22, "gamma": 89.84}, "sites": [["Cu", "1a", 0, 0, 0], ["Cu", "1a", 0.2061, 0.736, 0.4715], ["Zn", "1a", 0.4732, 0.5179, 0.9916], ["Sn", "1a", 0.7311, 0.2601, 0.4845], ["Se", "1a", 0.5979, 0.1151, 0.7468], ["S", "1a", 0.1143, 0.6496, 0.7428], ["S", "1a", 0.3364, 0.3847, 0.2277], ["S", "1a", 0.8604, 0.8702, 0.2272]], "relaxed_in": "r²SCAN", "starting_structure": "a calculated one from the Materials Project"}, "ground_state": {"method": "r²SCAN", "program": "our DFT code", "energy_above_hull_meV_per_atom": 13, "magnetic_order": "none"}, "notes_on_the_results": {"notes": ["Charges from +2 to 0 were calculated, in a supercell of 48 atoms whose images lie 10.3 Å apart. There, at one mean-value k-point, away from Γ, VASP relaxed six defect structures with PBEsol, and then, with r²SCAN, the best at each charge that the defect held. A relaxation stops, often at its first step in the second functional, once it is predicted to gain under 4 meV more in the first or 8 meV in the second, and that gain is counted. One that runs out of steps may have up to 50 meV left. The size correction (after Kumagai and Oba) uses a static permittivity of 11.3 to 12.0 by axis, from our DFT code's perturbation theory with r²SCAN. That functional gives this crystal a direct gap of only 0.37 eV, so the permittivity is a rough one, from a coarse k-mesh that avoids the points of high symmetry.", "VASP then ran DD-RSH-CAM on one of the defect's structures and on the perfect cell, with the atoms held. Those are the states that were stable in r²SCAN or might become so, and the hybrid hasn't tested any other charge. The valence-band top is the perfect cell's highest level, moved by r²SCAN's step from its k-point to the true top, and the gap of 1.5 eV is DD-RSH-CAM's by our DFT code. These values leave out spin–orbit coupling, which hardly changes the ground state's gap. DD-RSH-CAM's share of exact exchange falls from 100% at short range to 10% at long range, which is the inverse of the crystal's electronic permittivity, and is half way between at 0.4 Å. In our tests DD-RSH-CAM gives Cu₂O its measured gap, but makes those of CuCl, CuBr and CuI 0.5 to 0.8 eV too wide.", "The defect is neutral at every Fermi level, with no level found in the gap. No positive state was found to be stable in the gap. No negative state was found to be stable in the gap.", "Counting from the valence-band top, the study from r²SCAN's energies, in HSE06's gap of 1.2 eV, has no level in the gap.", "At a charge of 0, its 2 nearest Cu (at first 2.44 Å away) move about 0.4 Å outwards, its nearest Zn (at first 2.45 Å away) moves about 0.5 Å outwards, and its nearest Sn (at first 2.55 Å away) moves about 0.6 Å inwards.", "No run was made at a negative charge, since the search stops where PBEsol shows no level of the defect's own for more electrons, so such a state isn't ruled out."]}, "run_times": {"this_property": ["Our DFT code, r²SCAN DFPT permittivity and Born charges with their ground state (8 atoms, 294 k-points, further k-points of its own for the field's response): 3.7 min on 16 vCPUs (AMD EPYC).", "Our DFT code, RPA@r²SCAN dielectric matrix at one q-point with its ground state (8 atoms, 4 k-points, 687 empty bands, 150 eV screening cutoff): 18 s on 16 vCPUs (AMD EPYC).", "Our DFT code, DD-RSH-CAM single point (8 atoms, 100 k-points): 3.1 min on 16 vCPUs (AMD EPYC).", "Our DFT code, DD-RSH-CAM's screened stand-in single point with band energies (8 atoms, 100 k-points, bands at 2 k-points): 3.2 min on 16 vCPUs (AMD EPYC).", "Our DFT code, r²SCAN single point (8 atoms, 72 k-points): 13 s on 4 vCPUs (AMD EPYC).", "Our DFT code, HSE06 single point with band energies (8 atoms, 100 k-points, bands at 2 k-points): 2.4 min on 16 vCPUs (AMD EPYC).", "Our DFT code, r²SCAN single point with band energies (8 atoms, 160 k-points, bands at 4 k-points): 27 s on 4 vCPUs (AMD EPYC).", "Our DFT code, r²SCAN DFPT permittivity and Born charges with their ground state (8 atoms, 4×4×4 k-mesh): 95 s on 16 vCPUs (AMD EPYC).", "Our DFT code, r²SCAN DFPT Γ-point phonons with their ground state (8 atoms, 4×4×4 k-mesh): 40 s on 16 vCPUs (AMD EPYC).", "pydefect, finite-size charge corrections, 3 runs: 2 s each on 4 vCPUs (AMD EPYC), summing to 6 s.", "Its runs, timed or not, include those on the perfect crystal, and the semilocal search for the defect's structures."]}}